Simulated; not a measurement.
{"formula": "Y2BiSb", "space_group": "R-3m", "property": "Bader charges", "method": {"name": "r²SCAN+rVV10, with Bader's analysis of the density", "program": "our DFT code", "known_error": "In our tests on over 100 crystals, our DFT code's and VASP's mean charges of an element differed by 0.01 e in the median, and by about 0.3 e at most, in perchlorates, where our DFT code's match a calculation with all the electrons."}, "notes": ["A Bader charge is not an oxidation state: in a salt it's usually smaller, and in an alloy it also counts how the atoms share the space.", "Our own script averages the atoms' charges, and gives any maximum of the density on a bond between two like atoms of a non-metal or metalloid to those atoms.", "Electrons between the atoms, as in an electride, count as an atom's unless the density has a maximum there.", "The values leave out spin–orbit coupling."], "values": {"mean_charges_e": {"Y": 1.72, "Bi": -1.67, "Sb": -1.77}, "mean_basin_volumes_Å3": {"Y": 17.1, "Bi": 44.1, "Sb": 42.9}}, "structure": {"cell": {"a": 4.409, "c": 21.614}, "sites": [["Y", "6c", 0, 0, 0.2483], ["Bi", "3a", 0, 0, 0], ["Sb", "3b", 0, 0, 0.5]], "relaxed_in": "r²SCAN+rVV10", "starting_structure": "a calculated one from the Alexandria database"}, "ground_state": {"method": "r²SCAN+rVV10", "program": "our DFT code", "energy_above_hull_meV_per_atom": 1, "magnetic_order": "none"}, "run_times": {"this_property": ["Our DFT code, r²SCAN+rVV10 single point with Bader charges (4 atoms, 1,728 k-points): 24 s on 4 vCPUs (AMD EPYC)."]}}